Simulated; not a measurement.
{"formula": "LuRuO4", "space_group": "P2_1/c", "property": "dielectric response", "method": {"name": "r²SCAN finite displacements for the vibrations and the Born charges, by forces and Berry phases, and HSE06 perturbation theory for the electronic permittivity, at 0 K, in its magnetic order", "program": "dft", "known_error": "In our tests of this method on magnetic insulators in which HSE06 gave a value, most of them with a U, the electronic permittivity was typically 5% from the measured one (12 crystals, whose mean errors reached 10%), and the static one typically 7% (15, many measured at room temperature, whose mean errors reached 21%), but no tested crystal had a moment on a 4d or 5d metal."}, "notes": ["Perturbation theory here doesn't take r²SCAN with spin, so the electronic permittivity is HSE06's, on the same structure.", "The indices and the reflectance, at normal incidence, hold well below the gap and above the vibrations, and the polarisability is by Clausius and Mossotti's relation. A single permittivity is a mean over directions, and the single index and the reflectance follow from the mean electronic permittivity. The principal indices are listed lowest first, and the birefringence is their spread.", "Tensors have x along a and y in the plane of a and b, and a Born tensor is that of the atom at its site's listed position, with a row for each direction of the field. An element's sites are numbered in the structure's order.", "The listed frequencies are harmonic, at Γ and transverse, with each degenerate set given once. Stability away from Γ wasn't calculated.", "The remaining notes are on the crystal's structure and ground state.", "r²SCAN can choose the wrong magnetic order, or give one to a crystal that really has none."], "caution": "Some of these results are doubtful; see the notes after them.", "structure": {"cell": {"a": 7.408, "b": 5.214, "c": 7.298, "beta": 98.72}, "sites": [["Lu", "4e", 0.1527, 0.2176, 0.3892], ["Ru", "4e", 0.337, 0.729, 0.1959], ["O", "4e", 0.1078, 0.5205, 0.176], ["O", "4e", 0.1874, 0.0128, 0.1174], ["O", "4e", 0.3296, 0.6255, 0.9416], ["O", "4e", 0.4341, 0.1025, 0.8055]], "relaxed_in": "r²SCAN", "starting_structure": "a guess, made by putting other elements into another crystal's structure, and relaxing or resizing it with learned potentials"}, "values": {"static_permittivity": 29.7, "electronic_permittivity": 7.29, "ionic_permittivity": 22.4, "refractive_index": 2.7, "principal_refractive_indices": [2.524, 2.763, 2.802], "birefringence": 0.278, "reflectance_below_the_gap": 0.211, "electronic_polarisability_Å3_per_formula_unit": 11.3, "static_permittivity_tensor": [[28.0, 0, 1.7], [0, 30.9, 0], [1.7, 0, 30.1]], "electronic_permittivity_tensor": [[6.4, 0, 0.21], [0, 7.63, 0], [0.21, 0, 7.82]], "born_charges_e": [{"site": "Lu", "mean": 4.37, "tensor": [[4.66, 0.64, 0.23], [-0.11, 4.67, 0.18], [0.24, -0.07, 3.77]]}, {"site": "Ru", "mean": 7.04, "tensor": [[5.44, -0.87, 0.07], [0.69, 7.24, -0.37], [-0.12, 1.86, 8.42]]}, {"site": "O1", "mean": -3.06, "tensor": [[-4.18, -0.26, -0.49], [-0.93, -2.95, -0.06], [-0.56, 0.07, -2.05]]}, {"site": "O2", "mean": -2.77, "tensor": [[-2.35, 1.37, -0.46], [1.33, -3.5, 0.71], [-0.31, 0.65, -2.46]]}, {"site": "O3", "mean": -3.05, "tensor": [[-0.99, -0.58, 0.73], [-0.57, -1.99, -0.21], [0.44, 0.11, -6.18]]}, {"site": "O4", "mean": -2.52, "tensor": [[-2.59, -1.03, -0.08], [-1.55, -3.46, -0.94], [0.32, -0.61, -1.51]]}], "infrared_active_frequencies_cm-1": [77, 101, 132, 135, 138, 171, 180, 217, 233, 236, 267, 273, 289, 307, 312, 327, 334, 363, 369, 413, 419, 439, 450, 500, 507, 508, 572, 594, 602, 643, 677, 704, 766], "permittivity_that_each_adds": [0.14, 2.57, 1.93, 0.34, 1.8, 0.58, 0.19, 0.16, 0.25, 0.02, 0.03, 3.91, 1.48, 0.04, 0.17, 0.37, 0.0, 1.23, 1.48, 0.21, 0.62, 1.98, 0.5, 0.13, 0.59, 0.36, 0.01, 0.8, 0.32, 0.05, 0.09, 0.02, 0.02], "other_optical_frequencies_cm-1": [61, 84, 99, 107, 117, 121, 143, 168, 174, 179, 201, 248, 251, 277, 293, 307, 332, 351, 362, 378, 385, 406, 431, 434, 454, 473, 480, 501, 552, 567, 591, 613, 632, 659, 728, 759], "highest_polar_longitudinal_frequency_cm-1": 782}, "ground_state": {"method": "r²SCAN", "program": "dft", "energy_above_hull_meV_per_atom": 0, "magnetic_order": "antiferromagnetic"}, "notes_on_the_results": {"notes": ["Of the 22.4 that the ions add to the mean permittivity, 3.91 comes from the vibration at 273 cm⁻¹ (kinetic energy 64% O and 33% Ru), 2.57 from that at 101 cm⁻¹ (41% Lu, 38% O and 20% Ru) and 1.98 from that at 439 cm⁻¹ (84% O and 15% Ru). The lowest vibration that adds 0.1 or more is at 77 cm⁻¹ (85% Lu and 14% O), and adds 0.14. The polar vibrations' mean frequency, weighted by what each adds and taken over inverse squares, is 185 cm⁻¹.", "The lowest optical vibration's kinetic energy is 80% Lu and 12% O, and the highest one's 99% O.", "Where the gap without exact exchange is narrow or closed, as it is here, HSE06's electronic permittivity can be far off.", "The structure's symmetry forbids piezoelectricity.", "For comparison, the crystal was relaxed again and calculated wholly in PBEsol, with a U of 3.5 eV on Ru. Its volume there is 0.8% smaller. Its gap on the k-mesh is then 0.87 eV. That gives a mean electronic permittivity of 10.15 and a static one of 30.8, with the lowest vibration at 61 cm⁻¹. That relaxation, and any run in PBEsol with phonons or Berry phases, count in this record's times, but not in its values.", "The remaining notes are on the crystal's structure and ground state.", "Without a U, the gap in r²SCAN of a compound with moments on an open d shell can be several times too narrow.", "The ground state leaves out spin–orbit coupling, which is strong on Ru, and can change or remove the moments, and with them the order and any gap."]}, "run_times": {"this_property": ["r²SCAN finite-difference Γ-point phonons with their ground state (48 atoms, 48 k-points, spin-polarised): 50 min on 16 vCPUs (Intel Xeon).", "r²SCAN single point with Berry-phase polarisation, 37 runs (48 atoms, 105 k-points, spin-polarised): 98 s to 8.1 min each on 16 vCPUs, summing to 3.1 h.", "HSE06 single point (48 atoms, 18 k-points, spin-polarised): 4.0 min on 16 vCPUs (Intel Xeon).", "HSE06 DFPT permittivity and Born charges with their ground state (48 atoms, 18 k-points, further k-points of its own for the field's response, spin-polarised): 1.7 h on 32 vCPUs (Intel Xeon).", "PBEsol+U single point, 3 runs (48 atoms, spin-polarised): from 17 s (18 k-points) to 48 s (96 k-points) on 16 vCPUs (AMD EPYC), summing to 97 s.", "PBEsol+U relaxation (48 atoms, 36 k-points, spin-polarised, 6 steps): 32 s on 16 vCPUs (AMD EPYC).", "PBEsol+U single point with band energies, 2 runs (48 atoms, 80 k-points, spin-polarised): 56 s (bands at 15 k-points) and 1.8 min (bands at 101 k-points) on 16 vCPUs (AMD EPYC).", "PBEsol+U DFPT Γ-point phonons, permittivity and Born charges with their ground state (48 atoms, 48 k-points, further k-points of its own for the field's response, spin-polarised): 30 min on 16 vCPUs (Intel Xeon).", "Together these used 129 vCPU-hours."]}}